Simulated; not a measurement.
{"formula": "Pd2PtAu", "space_group": "R3m", "property": "magnetic ground state among collinear orders", "method": {"name": "r²SCAN", "program": "dft", "known_error": "On metals with no moment on V to Ni or in an f shell in our tests, it told rightly whether a magnet has a net moment or is an antiferromagnet in 4 of 7, gave moments to 7 of 18 that have no magnetic order, and made weak magnets' moments several times too large. Its competing phases and elements may have used any of our builds. Put on one zero, their energies agreed within 0.13 meV per atom in nine of ten, but about one magnetic run in fifty ended in another state."}, "notes": ["The moments are spins alone, and a site's is that within a sphere whose radius is about 0.4 of its atom's shortest bond.", "A label such as Pd1 counts that element's sites, in the structure's order.", "The values with spin–orbit coupling rest on a further run, with no atom moved and the spins started along c. All the others leave it out.", "The magnetic orders were compared without spin–orbit coupling, which is strong on Pt, and can change which is lowest."], "caution": "Some of these results are doubtful; see the notes after them.", "values": {"magnetic_order": "ferromagnetic", "kind_of_order_is_decided_in_this_method": false, "net_moment_μB_per_formula_unit": 0.86, "magnetisation_T": 0.16, "site_moments_μB": {"Pd1": 0.28, "Pd2": 0.28, "Pt": 0.33}, "spin_polarisation_at_fermi_level_percent": -35, "with_spin_orbit": {"sizes_of_spin_moments_μB": {"Pd": 0.17, "Pt": 0.18}, "net_spin_moment_μB_per_formula_unit": 0.5}, "without_it_on_the_same_k_points": {"sizes_of_spin_moments_μB": {"Pd": 0.29, "Pt": 0.33}, "net_spin_moment_μB_per_formula_unit": 0.87}, "list_of_orders": [{"order": "parallel spins (0.2 μB on Pt)", "energy_meV_per_magnetic_atom": 0}, {"order": "no moments", "energy_meV_per_magnetic_atom": 0.9}, {"order": "spins opposed in all of the Pd1–Pd2 pairs at 4.99 Å", "energy_meV_per_magnetic_atom": 1.3}]}, "structure": {"cell": {"a": 2.79, "c": 27.888}, "sites": [["Pd", "3a", 0, 0, 0], ["Pd", "3a", 0, 0, 0.1642], ["Pt", "3a", 0, 0, 0.4151], ["Au", "3a", 0, 0, 0.5825]], "relaxed_in": "r²SCAN", "starting_structure": "a calculated one from the Alexandria database"}, "ground_state": {"method": "r²SCAN", "program": "dft", "energy_above_hull_meV_per_atom": 58}, "notes_on_the_results": {"notes": ["By their coarse meshes of k-points, the list's energies can be several meV off.", "The polarisation is averaged over about 0.1 eV, and is negative since it favours the minority spin.", "The magnetic order is undecided, since the lowest states are too close to rank with confidence. One of them has opposed spins and no net moment, and the values are for another. DFT often gives a metal weak moments that the real one lacks, so this one's may not be real.", "This is the lowest state found from 17 collinear starts. The list's distances and energies, per Pd or Pt atom, are from rougher runs with fewer k-points, on the structure relaxed from parallel spins. With the full k-points, and relaxed only where that promised a gain, the best other state (spins opposed in all of the pairs at 4.99 Å) lies 1.1 meV per Pd or Pt atom higher."]}}